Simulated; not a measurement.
{"formula": "KYGeS4", "space_group": "P2_1", "property": "Pockels effect", "method": {"name": "r²SCAN perturbation theory for χ⁽²⁾, the Raman tensors and the Born charges, and r²SCAN+rVV10 finite displacements for the vibrations at Γ, in a clamped cell at 0 K and at low optical frequency", "program": "The DFT code, with our own scripts for combining those by Veithen, Gonze and Ghosez's formula", "known_error": "In our tests on ten bulk crystals with gaps over 1.5 eV in r²SCAN, a main entry was typically 16% from the measured one and 0.6 to 1.3 times it, but three or four times off against films of AlN and GaN, and other entries were rougher."}, "notes": ["r is in Voigt's notation, with x along a, y along b and z normal to both. Symmetry gives the entries that aren't listed, and all change sign in the inverted crystal.", "Each largest value is over all polarisations of the light and directions of the field. The field's sense, which isn't given, is the one that makes r positive, and its parts' signs follow that.", "A field E changes the refractive index n by −n³rE/2.", "The electrons' and the ions' parts are given for the six largest entries only.", "The remaining notes are on the crystal's structure and ground state.", "The gap in r²SCAN+rVV10 is typically 20 to 30% too narrow, by our tests."], "structure": {"cell": {"a": 6.462, "b": 6.639, "c": 8.515, "beta": 107.81}, "sites": [["K", "2a", 0.2393, 0, 0.4375], ["Y", "2a", 0.2698, 0.0158, 0.9476], ["Ge", "2a", 0.2782, 0.4812, 0.1777], ["S", "2a", 0.0667, 0.4173, 0.9247], ["S", "2a", 0.0764, 0.4787, 0.3411], ["S", "2a", 0.4717, 0.7417, 0.7773], ["S", "2a", 0.4859, 0.752, 0.2057]], "relaxed_in": "r²SCAN+rVV10", "starting_structure": "a calculated one from the Materials Project"}, "values": {"largest_r_pm_per_V": 3.7, "largest_n3r_pm_per_V": 38.8, "largest_n3r_over_the_permittivity_along_the_field_pm_per_V": 3.59, "of_the_largest_r": {"light_polarised": "along b", "field": "along b", "electrons_part_pm_per_V": 1.68, "ions_part_pm_per_V": 2.02, "clamped_permittivity_along_the_field": 10.8, "vibrations_that_give_most": [{"frequency_cm-1": 384, "part_pm_per_V": 0.85, "kinetic_energy": "87% on S and 13% on Ge"}, {"frequency_cm-1": 380, "part_pm_per_V": -0.82, "kinetic_energy": "81% on S and 19% on Ge"}, {"frequency_cm-1": 106, "part_pm_per_V": 0.81, "kinetic_energy": "51% on S and 37% on Y"}]}, "r_pm_per_V": {"r22": -3.7, "r32": 1.19, "r52": -0.75, "r43": 0.63, "r12": 0.51, "r61": 0.33, "r63": -0.22, "r41": 0.0}, "electrons_parts_pm_per_V": {"r22": -1.68, "r32": 0.7, "r52": -0.07, "r43": 0.55, "r12": 0.33, "r61": 0.34}, "ions_parts_pm_per_V": {"r22": -2.02, "r32": 0.49, "r52": -0.67, "r43": 0.08, "r12": 0.19, "r61": -0.01}, "refractive_indices_for_light_polarised": {"at θ = 3° from z and φ = 0° from x": 1.95, "along b": 2.19, "at θ = 87° from z and φ = 180° from x": 2.24}}, "ground_state": {"method": "r²SCAN+rVV10", "program": "dft", "energy_above_hull_meV_per_atom": 0, "magnetic_order": "none"}, "notes_on_the_results": {"notes": ["The electrons' response keeps r²SCAN's own gap, which is about 2.8 eV on its k-mesh, though a mesh can miss the band edges. The cell is clamped, as above its acoustic resonances, so the part that a piezoelectric strain adds is left out.", "The product n³r is largest for about the same light and field as r.", "The ratio of n³r to the clamped permittivity along the field is largest for about the same light and field as r."]}, "run_times": {"this_property": ["r²SCAN DFPT Raman tensors and χ⁽²⁾ with their ground state (14 atoms, 48 k-points, further k-points of its own for the field's response): 3.2 min on 16 vCPUs (AMD EPYC).", "r²SCAN+rVV10 finite-difference Γ-point phonons with their ground state (14 atoms, 48 k-points): 2.2 min on 16 vCPUs (AMD EPYC).", "r²SCAN DFPT permittivity and Born charges with their ground state (14 atoms, 48 k-points, further k-points of its own for the field's response): 24 s on 16 vCPUs (AMD EPYC).", "Together these used 94 vCPU-minutes."]}}